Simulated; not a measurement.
{"formula": "MoPt6Ga", "space_group": "P4/mmm", "property": "magnetic moments under pressure", "method": {"name": "r²SCAN, from cells of slightly less and more volume with the shape and atoms relaxed, at 0 K", "program": "dft", "known_error": "In our tests of r²SCAN on three strongly magnetic metals, the net moment's fall with pressure was within 12% of the measured one in two of them, but three times too small in YFe₂, and in 29 crystals whose d ln m/d ln V was 1 or more, another meta-GGA found no magnetic order in half, and typically differed by a factor of two in the rest."}, "notes": ["The values leave out spin–orbit coupling.", "The remaining notes are on the crystal's structure and ground state.", "r²SCAN can give a metal moments that are too large, or that the real one lacks, and can choose the wrong order."], "structure": {"cell": {"a": 3.925, "c": 7.869}, "sites": [["Mo", "1a", 0, 0, 0], ["Pt", "1c", 0.5, 0.5, 0], ["Pt", "1d", 0.5, 0.5, 0.5], ["Pt", "4i", 0, 0.5, 0.2465], ["Ga", "1b", 0, 0, 0.5]], "relaxed_in": "r²SCAN", "starting_structure": "a calculated one from the Alexandria database"}, "values": {"log_moment_slope_with_log_volume": 0.9, "hydrostatic_bulk_modulus_GPa": 253}, "ground_state": {"method": "r²SCAN", "program": "dft", "energy_above_hull_meV_per_atom": 49, "magnetic_order": "ferromagnetic"}, "notes_on_the_results": {"notes": ["With 2% less and more volume (steps of 0.02 in ln V), and the shape and atoms relaxed, in the same magnetic order, the pressure changes by +5.34 and −4.78 GPa, which is a bulk modulus of 253 GPa. Each 1% of volume changes a by 0.32% and c by 0.35%.", "The integral of the spin density's size, which is 0.17 μB per atom, changes by −1.74% when squeezed and by +1.87% when stretched, so d ln m/d ln V is 0.90. The net moment changes by −0.007 and +0.007 μB per formula unit."]}, "run_times": {"this_property": ["r²SCAN relaxation in a fixed cell, 5 runs (8 atoms, 810 k-points, spin-polarised): from 11 s to 36 s (both of those: 3 steps) on 16 vCPUs, summing to 2.0 min."]}}